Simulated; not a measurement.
{"formula": "CrCoAs", "space_group": "Pnma", "property": "magnetocrystalline anisotropy and orbital moments", "method": {"name": "r²SCAN with spin–orbit coupling, in the projected form, by second variation, summed by tetrahedra, without the spins' canting", "program": "dft", "known_error": "On 20 ferromagnetic metals in our tests, given their measured structures and orders, it had the measured easy direction for 16 and the anisotropy constant within a factor of two for 10, but another order can reverse its sign. r²SCAN has no unique form for spins that can tilt. On 60 random magnets with small cells, in the DFT code but with smearing, older PAW data and coarser k-meshes, the spin–orbit part in its multicollinear form, which we trust less, differed from the projected form's by a median of 21%, and had the other sign for 6."}, "notes": ["The anisotropy field is 2K/M, the magnetic hardness is √(K/μ₀M²), and the bound on the energy product is for a coercivity as large as that field.", "The anisotropy is for 0 K, and includes the dipolar energy. We haven't tested the orbital moments against measurements.", "The remaining notes are on the crystal's structure and ground state.", "r²SCAN puts the magnetic metals Cr, Fe and Co too low in energy beside many of their compounds, so one that has been made can seem unstable, most of all where that element is among its competing phases.", "r²SCAN can give a metal moments that are too large, or that the real one lacks, and can choose the wrong order.", "r²SCAN's large moments on Cr made several metals' volumes over 5% too large in our tests."], "caution": "Some of these results are doubtful; see the notes after them.", "structure": {"cell": {"a": 6.139, "b": 3.756, "c": 6.925}, "sites": [["Cr", "4c", 0.0231, 0.25, 0.1753], ["Co", "4c", 0.1432, 0.25, 0.5604], ["As", "4c", 0.2707, 0.25, 0.8752]], "relaxed_in": "r²SCAN", "starting_structure": "a calculated one from the Open Quantum Materials Database"}, "values": {"anisotropy_constant_MJ_per_m3": 0.2, "anisotropy_energy_meV_per_magnetic_atom": 0.025, "easy_axis": "b", "hard_axis": "a", "direction_is_clear_of_the_k_point_error": true, "anisotropy_field_T": 1.7, "magnetic_hardness_parameter": 1.72, "bound_on_the_energy_product_kJ_per_m3": 17, "spin_magnetisation_T": 0.29, "orbital_moments_μB": {"spins along b": {"Cr": -0.005, "Co": 0.036}, "spins along c": {"Cr": -0.006, "Co": 0.036}}}, "ground_state": {"method": "r²SCAN", "program": "dft", "energy_above_hull_meV_per_atom": 56, "magnetic_order": "ferrimagnetic"}, "notes_on_the_results": {"notes": ["In the calculated order, spins are parallel out to 2.70 Å, and opposed in half of the Co–Cr pairs at 2.77 Å and in half at 2.81 Å. The real crystal's pattern can be another.", "Spin–orbit coupling is added to the collinear state by second variation. In r²SCAN the spin moments within atomic spheres are Cr 3.22 and −3.09; Co 1.02 and 0.97; As ±0.03 μB. The magnetic atoms are taken to be those of Cr and Co.", "The easiest direction is b. Spins along c cost 0.0249 meV per magnetic atom more, and along a, the hardest, 0.0384. The barrier between the first two is K = 0.200 MJ/m³, to within about 0.034 from the k-points and how they are summed.", "In meV per magnetic atom, the energy along c less that along b is made of +0.0064 from spin–orbit coupling in second variation with smearing, +0.0009 from removing the smearing and +0.0176 from the dipolar fields between the atoms (without a sample's shape). Half the change in each element's spin–orbit energy is Cr +0.0020, Co −0.0134, As +0.0174. That splits what two elements cause together equally between them, and would add up to the first part if second order were exact.", "Orbital moments are means over a site's atoms, projected on orthogonalised (Löwdin) atomic orbitals, in second variation, and positive where parallel to the atom's spin.", "The elements' parts nearly cancel, so second variation may be far off a self-consistent result.", "The dipolar part is summed over the spin density of the run without spin–orbit coupling. It leaves out each atom's field on itself, taking an atom to be all the points that lie nearest to it. With touching spheres as the atoms, it would be +0.0174 meV per magnetic atom, in place of +0.0176.", "In its projected form, r²SCAN sees the spin density only along the direction that is being tested, so a tilt of the spins away from that direction has no exchange field. Symmetry lets the spins cant when they lie along some of these directions. The projected form leaves out the energy of that canting, which can exceed the whole anisotropy, and reverse its sign.", "The finest k-mesh has 2,048 points. The directions' energies are summed on it by tetrahedra, which have no smearing but converge more slowly with the k-mesh. The density, the spin and orbital moments and the elements' shares have a Gaussian smearing of 0.1 eV. The PAW data and the cutoff, of 561 eV, are the defaults of the DFT code.", "The remaining notes are on the crystal's structure and ground state.", "Another structure of this formula, one from the Materials Project in space group P-62m, lies 9 meV per atom below the crystal.", "In its magnetic order, a distortion shifts atoms by up to 0.01 Å, which is averaged out in the structure that is given."]}, "run_times": {"this_property": ["r²SCAN single point (12 atoms, 256 k-points, spin-polarised): 36 s on 8 vCPUs (Intel Xeon).", "NumPy and SciPy, dipolar sum over the spin density: 4 s on 8 vCPUs (Intel Xeon).", "r²SCAN single point with force-theorem magnetic anisotropy, continued from the converged state (12 atoms, 256 k-points, 2,048-point k-mesh for the non-self-consistent bands, spin-polarised): 4.8 min on 8 vCPUs (Intel Xeon).", "Together these used 44 vCPU-minutes."]}}